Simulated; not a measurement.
{"formula": "PdHfSe2", "space_group": "P2_1/c", "property": "refractive index and optical absorption", "method": {"name": "r²SCAN+rVV10 by independent particles, moved to HSE06's gap, without excitons, local fields, phonons or spin–orbit coupling", "program": "dft", "known_error": "In our tests on 54 crystals with direct gaps over 1.2 eV, it missed the refractive index measured below the gap by 3% on average, while Abbe numbers were about a quarter too high, and absorption near the edge was often only half the measured."}, "notes": ["Local fields would lower the index and the absorption most for light polarised perpendicular to its layers. In our tests on four layered semiconductors, that index less the one within the layers was 0.2 to 0.6 too high, so a large birefringence may be half the real one, and a small one many times too small or of the wrong sign.", "The onsets share the error of HSE06's gap. In our tests on nine compounds of Pd, Pt or Ir without moments, none an oxide, fluoride or chloride, HSE06 missed the measured gap by 0.3 eV on average, either way."], "caution": "The crystal's structure or ground state is in some doubt; see the notes after the results.", "structure": {"cell": {"a": 7.533, "b": 6.714, "c": 8.279, "beta": 117.64}, "sites": [["Pd", "4e", 0.1126, 0.1634, 0.0598], ["Hf", "4e", 0.0476, 0.5495, 0.8156], ["Se", "4e", 0.2236, 0.7048, 0.1688], ["Se", "4e", 0.318, 0.2324, 0.3955]], "relaxed_in": "r²SCAN+rVV10", "starting_structure": "a guess, made by putting other elements into a known structure and scaling its cell"}, "values": {"refractive_index_at_long_wavelengths": 3.36, "electronic_permittivity": 11.3, "refractive_index_at_589_nm": 3.88, "refractive_index_at_589_nm_by_polarisation": {"at 8° from a": 3.46, "nearly perpendicular to the ab plane": 3.9, "along b": 4.28}, "birefringence_at_long_wavelengths": 0.707, "birefringence_at_589_nm": 0.816, "abbe_number": null, "onset_of_direct_absorption_at_1_per_μm_eV": 1.05, "onset_above_band_gap_eV": 0.12, "onset_of_direct_absorption_at_10_per_μm_eV": 1.76, "direct_absorption_at_589_nm_per_μm": 21, "efficiency_of_an_ideal_solar_cell_0.5_μm_thick_by_direct_absorption_percent": 27.1}, "ground_state": {"method": "r²SCAN+rVV10", "program": "dft", "energy_above_hull_meV_per_atom": 170, "magnetic_order": "none"}, "notes_on_the_results": {"notes": ["Every transition is moved up by 0.42 eV, which makes the least direct gap 0.94 eV, as in HSE06. That is also its band gap.", "The transition across r²SCAN+rVV10's least direct gap, at Γ, is weak: its Kane energy 2|p|²/m is 0.17 eV, as a mean over polarisations. The first transition at that point whose mean Kane energy is 1 eV or more lies 1.24 eV higher.", "Some polarisation reaches 1 per μm at 0.95 eV, and at 1.71 eV all of them do, a spread of 0.75 eV. The first polarisation lies nearly perpendicular to the ab plane and the last at 38° from a, 58° apart.", "Up to 8 eV, the mean ε₂, smoothed by 0.1 eV, has peaks of 10 at 2.3 eV, 11 at 3.1 eV and 8.0 at 6.0 eV.", "Light of 589 nm lies above the direct gap, so the index there is the real part of a complex one, which we haven't tested and which can change fast with the wavelength. The mean index doesn't rise from 656 nm to 486, where it is 4.08 and 3.38, so it has no Abbe number.", "Sunlight (AM1.5G) offers 51.6 mA/cm² above the band gap of 0.94 eV, of which a film 500 nm thick on a mirror, with no reflection at its front, absorbs 45.6. With only the radiative loss of a perfect absorber with that gap, a film's efficiency would be 27.1%.", "The remaining notes are on the crystal's structure and ground state.", "At its size, the gap in r²SCAN+rVV10 is typically 20 to 40% too narrow, by our tests, and can be under half the real one."]}, "run_times": {"this_property": ["HSE06 single point with band energies (16 atoms, 40 k-points, bands at 1 k-point): 51 s on 16 vCPUs (AMD EPYC).", "HSE06 single point (16 atoms, 40 k-points): 44 s on 16 vCPUs (AMD EPYC).", "r²SCAN+rVV10 single point with independent-particle optics (16 atoms, 90 k-points, 261 bands, k·p interpolation between the k-points): 87 s on 16 vCPUs (AMD EPYC).", "r²SCAN+rVV10 single point with independent-particle optics (16 atoms, 90 k-points, 1 k-point for the optics, 64 empty bands): 39 s on 16 vCPUs (AMD EPYC).", "Together these used 59 vCPU-minutes."]}}